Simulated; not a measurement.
{"formula": "Cs9InO4", "space_group": "I4/mcm", "property": "core-level shift in X-ray photoemission", "of": {"line": "In 3d", "reference": "indium, in space group 139"}, "method": {"name": "r²SCAN without spin–orbit coupling, with a core electron lifted to the Fermi level on one atom in a supercell of 28 atoms, and the valence electrons relaxed (ΔSCF). Our own script subtracts the reference crystal's result", "program": "VASP 6.6.1", "known_error": "Our only tests on magnets were ten lines of Fe, Co, Ni, NiO, Co₃Sn₂S₂, CuBi₂O₄ and VN (to which r²SCAN gives moments), of which divalent Cu's lay 1.5 eV below the measured one, and the others from 0.7 below to 0.4 above, while in ionic oxides without moments most lines were about 1 eV too high."}, "notes": ["A positive shift is a higher binding energy than the reference's. The initial-state part is from the level's depth in the ground state, and the screening part is positive where the hole is screened less well than in the reference. Satellites, vibrations and surfaces are left out.", "The level's depth is from the crystal's own cell, and the screening part from two runs of the supercell with the same settings, with the hole and without. There the hole's atom is a species of its own, and the others may have softer PAW files.", "The reference was calculated at its measured structure."], "caution": "The crystal's structure or ground state is in some doubt; see the notes after the results.", "values": {"binding_energy_from_the_fermi_level_eV": 444.15, "binding_energy_shift_eV": 0.25, "initial_state_part_eV": -0.86, "screening_part_eV": 1.11, "counted_from": "the Fermi level", "reference_counted_from": "the Fermi level"}, "structure": {"cell": {"a": 15.632, "c": 12.847}, "sites": [["Cs", "4c", 0, 0, 0], ["Cs", "8h", 0.0797, 0.5797, 0], ["Cs", "8h", 0.3334, 0.8334, 0], ["Cs", "16j", 0.2738, 0, 0.25], ["In", "4b", 0, 0.5, 0.25], ["O", "16l", 0.0748, 0.5748, 0.3483]], "relaxed_in": "r²SCAN+rVV10", "starting_structure": "a calculated one from the Open Quantum Materials Database"}, "ground_state": {"method": "r²SCAN+rVV10", "program": "our DFT code", "energy_above_hull_meV_per_atom": 0, "magnetic_order": "ferromagnetic", "kind_of_order_is_decided_in_this_method": false}, "notes_on_the_results": {"notes": ["The spins were started in the crystal's ferromagnetic order. The reference, indium, is calculated with no moments allowed, so any shift includes what the moments themselves do.", "The remaining notes are on the crystal's structure and ground state.", "The magnetic order is undecided, since a rougher run with opposed spins, which are slight within the atomic spheres, ended near or below parallel spins and wasn't followed up. DFT often gives a metal weak moments that the real one lacks, so this one's may not be real."]}, "run_times": {"this_property": ["VASP, r²SCAN ground state with its core levels, 2 runs: 42 s (1 atom, 20×20×20 k-mesh) and 67 min (28 atoms, 4×4×4 k-mesh, spin-polarised) on 16 vCPUs (AMD EPYC).", "VASP, r²SCAN ΔSCF core-level binding energy from a ground state and a core-hole run, 2 runs: 4.8 min (27 atoms, 75 k-points) and 2.2 h (28 atoms, 3×3×3 k-mesh, spin-polarised) on 16 vCPUs (AMD EPYC).", "Together these used 55 vCPU-hours.", "Its runs, timed or not, include those on its reference."]}}